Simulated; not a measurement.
{"formula": "La3Cu3Al8", "space_group": "Immm", "property": "relaxed structure and formation energy", "method": {"name": "r²SCAN", "program": "dft", "known_error": "On alloys and other crystals with few anions or none in our tests, it missed measured formation enthalpies by 0.05 eV per atom and volumes by 1.5% on average. Its competing phases and elements may have used any of our builds. Put on one zero, their energies agreed within 0.13 meV per atom in nine of ten, but about one magnetic run in fifty ended in another state."}, "notes": ["A learned potential took the relaxation's first steps, and DFT finished it. No distortion of lower symmetry was looked for, except any that an order of spins or orbitals brings, so the crystal may be unstable against one.", "The hull is built from a list of measured and predicted phases of these elements, in the same method. Most of those were relaxed by a learned potential and then loosely by DFT, which in a few left the potential's cell as it was.", "In our tests the cohesive energies of 22 transition metals missed by 0.4 eV per atom on average, and a compound carries its elements' errors in proportion.", "The states at the Fermi level are averaged over about 0.1 eV.", "A label such as La1 counts that element's sites, in the structure's order.", "The formation energy is relative to double hcp La, fcc Cu and fcc Al.", "Our list of phases has no other structure of this formula, so none was compared."], "values": {"formation_energy_eV_per_atom": -0.393, "energy_above_hull_meV_per_atom": 114, "cohesive_energy_eV_per_atom": 4.12, "band_gap_eV": 0.0, "states_at_fermi_level_per_eV_per_atom": 0.44, "unenhanced_sommerfeld_coefficient_mJ_per_K2_per_mol_of_atoms": 1.04, "density_g_per_cm3": 4.9, "volume_Å3_per_atom": 19.91, "magnetic_order": "none", "dimensions_of_bonding": 3, "is_polar": false, "nearest_neighbours_Å": {"Cu–Al": 2.47, "La–Al": 3.21}, "neighbours": {"La1": "12 Al (4 at 3.22 and 8 at 3.33 Å), 4 Cu at 3.54 Å and 2 La at 3.94 Å", "La2": "12 Al (8 at 3.21 to 3.22 and 4 at 3.64 to 3.80 Å), 4 Cu (2 at 3.22 and 2 at 3.25 Å) and 1 La at 3.94 Å", "Cu1": "4 Al at 2.59 Å, 4 Cu at 3.16 Å and 4 La at 3.22 Å", "Cu2": "6 Al (2 at 2.47 and 4 at 2.65 Å), 2 Cu at 3.16 Å and 4 La (2 at 3.25 and 2 at 3.54 Å)", "Al1": "3 Cu (1 at 2.59 and 2 at 2.65 Å), 4 Al (2 at 2.73, 1 at 2.87 and 1 at 2.91 Å) and 3 La (2 at 3.21 and 1 at 3.22 Å)", "Al2": "1 Cu at 2.47 Å, 4 Al (2 at 2.73, 1 at 2.80 and 1 at 2.87 Å) and 5 La (2 at 3.22, 2 at 3.33 and 1 at 3.64 Å)"}, "lowest_mixture_of_other_formulas": [{"formula": "La3Cu2Al7", "space_group": "R-3m", "share_of_atoms": 0.429, "formation_energy_eV_per_atom": -0.514, "structure_is_by_analogy": true}, {"formula": "LaCuAl3", "space_group": "I4mm", "share_of_atoms": 0.357, "formation_energy_eV_per_atom": -0.513, "structure_is_from": "the Materials Project"}, {"formula": "LaCu2Al3", "space_group": "P6/mmm", "share_of_atoms": 0.214, "formation_energy_eV_per_atom": -0.484, "structure_is_by_analogy": true}], "energy_above_that_mixture_meV_per_atom": 114}, "structure": {"cell": {"a": 4.418, "b": 10.044, "c": 12.563}, "sites": [["La", "2a", 0, 0, 0], ["La", "4i", 0, 0, 0.3135], ["Cu", "2d", 0.5, 0, 0.5], ["Cu", "4h", 0, 0.2243, 0.5], ["Al", "8l", 0, 0.2863, 0.1158], ["Al", "8l", 0, 0.3608, 0.3363]], "relaxed_in": "r²SCAN", "before_relaxation": {"source": "a calculated one from the Alexandria database", "space_group": "Immm", "cell": {"a": 4.456, "b": 9.903, "c": 12.685}, "sites": [["La", "2a", 0, 0, 0], ["La", "4i", 0, 0, 0.3086], ["Cu", "2d", 0.5, 0, 0.5], ["Cu", "4h", 0, 0.2139, 0.5], ["Al", "8l", 0, 0.287, 0.1201], ["Al", "8l", 0, 0.3607, 0.3382]]}}, "notes_on_the_results": {"notes": ["No lower state came from starting with parallel or opposed spins."]}, "run_times": {"relaxation_and_ground_state": ["The learned potential PET-MAD, first guess at the structure, which DFT may not use (14 atoms): 10 s on 4 vCPUs (AMD EPYC).", "r²SCAN single point, 4 runs (14 atoms): from 12 s (135 k-points, light settings) to 50 s (45 k-points, spin-polarised) on 4 vCPUs (Intel Xeon), summing to 97 s.", "r²SCAN single point, 10 runs: from 6 s (14 atoms, 135 k-points, spin-polarised, light settings) to 43 s (28 atoms, 96 k-points, spin-polarised, light settings) on 16 vCPUs, summing to 2.7 min.", "r²SCAN relaxation (14 atoms, 135 k-points, 6 steps): 16 s on 16 vCPUs (AMD EPYC).", "r²SCAN single point with band energies (14 atoms, 160 k-points, bands at 135 k-points): 15 s on 16 vCPUs (Intel Xeon).", "Together these used 59 vCPU-minutes."]}}